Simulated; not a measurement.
{"formula": "HfCu2Au8", "space_group": "C2/m", "property": "Bader charges", "method": {"name": "r²SCAN, with Bader's analysis of the density", "program": "our DFT code", "known_error": "In our tests on over 100 crystals, our DFT code's and VASP's mean charges of an element differed by 0.01 e in the median, and by about 0.3 e at most, in perchlorates, where our DFT code's match a calculation with all the electrons."}, "notes": ["Sites are numbered by element in the order of the structure's list, and are given only where an element's atoms differ by 0.05 e or more.", "A Bader charge is not an oxidation state: in a salt it's usually smaller, and in an alloy it also counts how the atoms share the space.", "Our own script averages the atoms' charges, and gives any maximum of the density on a bond between two like atoms of a non-metal or metalloid to those atoms.", "Electrons between the atoms, as in an electride, count as an atom's unless the density has a maximum there.", "The values leave out spin–orbit coupling."], "values": {"mean_charges_e": {"Hf": 1.97, "Cu": 0.38, "Au": -0.34}, "charges_of_unlike_sites_e": {"Au1": -0.32, "Au2": -0.29, "Au3": -0.4, "Au4": -0.36}, "mean_basin_volumes_Å3": {"Hf": 12.4, "Cu": 11.4, "Au": 18.5}}, "structure": {"cell": {"a": 14.503, "b": 4.085, "c": 6.531, "beta": 108.53}, "sites": [["Hf", "2a", 0, 0, 0], ["Cu", "4i", 0.2771, 0, 0.3599], ["Au", "4i", 0.1046, 0, 0.4619], ["Au", "4i", 0.1813, 0, 0.923], ["Au", "4i", 0.355, 0, 0.7947], ["Au", "4i", 0.4552, 0, 0.2698]], "relaxed_in": "r²SCAN", "starting_structure": "a calculated one from the Alexandria database"}, "ground_state": {"method": "r²SCAN", "program": "our DFT code", "energy_above_hull_meV_per_atom": 25, "magnetic_order": "none"}, "run_times": {"this_property": ["Our DFT code, r²SCAN single point with Bader charges (11 atoms, 512 k-points): 20 s on 16 vCPUs (AMD EPYC)."]}}